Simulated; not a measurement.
{"formula": "Y2NiF8", "space_group": "C2/m", "property": "electric field gradients and quadrupole couplings", "method": {"name": "r²SCAN+U (U = 2.4 eV on Ni)", "program": "our DFT code", "known_error": "In our tests on 74 crystals, none a known magnet or with a U, 83 quadrupole couplings lay typically 10% from the measured ones, but small ones can be far off, and in four salts with nearly degenerate d orbitals Fe's Mössbauer splittings were mostly 1.6 to 3 times too large."}, "notes": ["The gradients are for atoms at rest. Vzz is the tensor's principal value of largest size. A coupling is the size of eQVzz/h, for the isotope's tabulated quadrupole moment Q (Stone, IAEA, INDC(NDS)-0833, 2021). A site's number counts its element's sites in the structure's order.", "The gradient at Ni is less sure than the known error says. In our repeats of gradients over 0.3 × 10²¹ V/m² that passed our other checks, our DFT code's and VASP's sizes differed by over a quarter at 17 of 48 sites of Ni and 12 of 44 of Ir, against 4% of all others.", "The gradients are those of the magnetic state, whose order, uneven filling of the orbitals or slight distortion can give a site a gradient or an asymmetry that the structure's symmetry forbids. Where it makes a site's atoms differ, the largest is given. An NQR line leaves out the hyperfine field of that order, which would split it.", "The remaining notes are on the crystal's structure and ground state.", "In our tests on five chlorides and bromides, the gap in r²SCAN with a U was up to 1.5 eV too narrow. We have tested no fluoride, whose gap may be several eV too narrow.", "r²SCAN+U can choose the wrong magnetic order, or give one to a crystal that really has none."], "caution": "The crystal's structure or ground state is in some doubt; see the notes after the results.", "values": {"sites": {"Y": {"Vzz_1e21_V_per_m2": 7.84, "asymmetry": 0.72}, "Ni": {"Vzz_1e21_V_per_m2": -5.78, "asymmetry": 0.07, "Vzz_axis": "towards a neighbouring F", "isotope": "61Ni", "quadrupole_coupling_size_MHz": 22.6, "highest_NQR_line_MHz": 11.3}, "F1": {"Vzz_1e21_V_per_m2": 8.67, "asymmetry": 0.19}, "F2": {"Vzz_1e21_V_per_m2": -3.38, "asymmetry": 0.8}, "F3": {"Vzz_1e21_V_per_m2": -5.66, "asymmetry": 0.7}}}, "structure": {"cell": {"a": 9.441, "b": 7.047, "c": 4.543, "beta": 108.94}, "sites": [["Y", "4i", 0.3243, 0, 0.6192], ["Ni", "2a", 0, 0, 0], ["F", "4i", 0.1325, 0, 0.7566], ["F", "4i", 0.4197, 0, 0.2002], ["F", "8j", 0.1462, 0.1923, 0.2644]], "relaxed_in": "r²SCAN+U (U = 2.4 eV on Ni)", "starting_structure": "a calculated one from the Alexandria database"}, "ground_state": {"method": "r²SCAN+U", "program": "our DFT code", "energy_above_hull_meV_per_atom": 49, "magnetic_order": "antiferromagnetic", "kind_of_order_is_decided_in_this_method": false}, "notes_on_the_results": {"notes": ["By Löwdin's projections, Ni's d orbitals hold 8.18 electrons, and dxy + dx²−y² − (dxz + dyz)/2 − dz² is −0.02, with z along the axis of Vzz. These counts move charge from anions to cations, so they compare only between sites with like neighbours, and to about 0.03 electron. A positive imbalance makes Vzz more positive, but uneven p orbitals, which aren't counted, often outweigh it.", "The remaining notes are on the crystal's structure and ground state.", "The magnetic order is undecided, since the lowest states are too close to rank with confidence.", "The gap depends on the order: in r²SCAN+U and on the same k-points, another state, with a net moment of 2.0 μB per formula unit, has a gap that is 0.06 eV narrower."]}, "run_times": {"this_property": ["Our DFT code, r²SCAN+U single point with electric field gradients (22 atoms, 128 k-points, spin-polarised): 24 s on 16 vCPUs (AMD EPYC).", "Our DFT code, r²SCAN+U single point (22 atoms, 128 k-points, spin-polarised): 29 s on 16 vCPUs (AMD EPYC).", "Together these used 14 vCPU-minutes."]}}